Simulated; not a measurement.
{"formula": "Sc2SbTe", "space_group": "P6_3/mmc", "property": "electric field gradients and quadrupole couplings", "method": {"name": "r²SCAN+rVV10", "program": "dft", "known_error": "In our tests on 74 crystals, 83 quadrupole couplings of various elements lay typically 10% from the measured ones, and within 25% four times in five, though small ones can be far off."}, "notes": ["The gradients are for atoms at rest. Vzz is the tensor's principal value of largest size. A coupling is the size of eQVzz/h, for the isotope's tabulated quadrupole moment Q (Stone, IAEA, INDC(NDS)-0833, 2021).", "Spin–orbit coupling is left out, which can move the gradients at and beside Sb and Te. In our tests it moved some heavy elements' by next to nothing, and Bi's in Bi₂Se₃ by over half."], "caution": "Some of these results are doubtful; see the notes after them.", "values": {"sites": {"Sc": {"Vzz_1e21_V_per_m2": -0.73, "asymmetry": 0.0, "isotope": "45Sc", "quadrupole_coupling_size_MHz": 3.89, "highest_NQR_line_MHz": 0.834}, "Sb": {"Vzz_1e21_V_per_m2": 3.04, "asymmetry": 0.0, "Vzz_axis": "along c", "isotope": "121Sb", "quadrupole_coupling_size_MHz": 39.9, "highest_NQR_line_MHz": 12.0}, "Te": {"Vzz_1e21_V_per_m2": -0.76, "asymmetry": 0.0}}}, "structure": {"cell": {"a": 4.134, "c": 13.643}, "sites": [["Sc", "4f", "1/3", "2/3", 0.6175], ["Sb", "2a", 0, 0, 0], ["Te", "2c", "1/3", "2/3", 0.25]], "relaxed_in": "r²SCAN+rVV10", "starting_structure": "a calculated one, made by putting other elements into a structure from the Materials Project or the Crystallography Open Database and relaxing it with the learned potential PET-OMat"}, "ground_state": {"method": "r²SCAN+rVV10", "program": "dft", "energy_above_hull_meV_per_atom": 0, "magnetic_order": "none"}, "notes_on_the_results": {"notes": ["By Löwdin's projections, Sb's p orbital along the axis of Vzz holds 1.38 electrons, and the two across it 1.37 each on average. These counts move charge from anions to cations, so they compare only between sites with like neighbours, and to about 0.03 electron. In our tests an imbalance of under 0.2 electron followed the gradient poorly.", "At Sc and Te, a coarser mesh of k-points may change the gradient by up to a quarter, or by 0.04 × 10²¹ V/m² where it is small.", "The remaining notes are on the crystal's structure and ground state.", "Learned potentials relaxed some other structures of this formula and put them higher, and DFT didn't calculate them, so one may still be lower."]}, "run_times": {"this_property": ["r²SCAN+rVV10 single point with electric field gradients, 2 runs (8 atoms): 8 s (2,400 k-points) and 8 s (1,125 k-points) on 16 vCPUs (AMD EPYC).", "r²SCAN+rVV10 single point (8 atoms, 576 k-points): 24 s on 4 vCPUs (AMD EPYC).", "Together these used 5.9 vCPU-minutes."]}}